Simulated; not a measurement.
{"formula": "AcBi3S6", "space_group": "P2_1/m", "property": "point defect", "of": {"defect": "Bi on S's site", "site": ["S", "2e", 0.0996, 0.25, 0.9259]}, "method": {"name": "r²SCAN+rVV10 supercell at one k-point, searched from several starting structures in PBEsol, corrected for its size, and set against HSE06's band edges", "program": "VASP 6.6.1, with our DFT code for the band edges and the permittivity, and pydefect 0.10.1 for the correction", "known_error": "This sort of defect wasn't checked systematically, but donors' levels deeper than 0.1 eV were 0.4 eV from measured ones on average, and anion vacancies' 0.6 eV; formation energies were 0.5 eV off for Schottky and Frenkel pairs, nearly all in halides, and a like calculation of neutral oxygen vacancies was 0.8 eV off."}, "notes": ["The remaining notes are on the crystal's structure and ground state.", "Without spin–orbit coupling, the gap in r²SCAN+rVV10 of a compound of Pb, Bi or Po can be far wider than the real one, as it is in PbTe and Bi₂Te₃.", "With spin–orbit coupling a gap in r²SCAN+rVV10 is usually too narrow, so it needn't be nearer the real one than the gap without."], "caution": "Some of these results are doubtful; see the notes after them.", "structure": {"cell": {"a": 11.604, "b": 4.088, "c": 11.766, "beta": 107.63}, "sites": [["Bi", "2e", 0.0551, 0.25, 0.1645], ["Bi", "2e", 0.3445, 0.25, 0.9042], ["Bi", "2e", 0.814, 0.25, 0.5206], ["Ac", "2e", 0.4545, 0.25, 0.3059], ["S", "2e", 0.0256, 0.25, 0.3835], ["S", "2e", 0.0996, 0.25, 0.9259], ["S", "2e", 0.3816, 0.25, 0.5353], ["S", "2e", 0.5745, 0.25, 0.8969], ["S", "2e", 0.6994, 0.25, 0.2486], ["S", "2e", 0.7572, 0.25, 0.7247]], "relaxed_in": "r²SCAN+rVV10", "starting_structure": "a calculated one from the Open Quantum Materials Database"}, "values": {"host_band_gap_eV": 2.04, "stable_charges": [3, 0, -1], "further_charges_may_be_stable": true, "transition_levels": [{"charges": "+3/0", "above_valence_band_eV": 0.68, "below_conduction_band_eV": 1.36}, {"charges": "0/-1", "above_valence_band_eV": 0.85, "below_conduction_band_eV": 1.19}], "formation_energy_with_fermi_level_at_valence_band_top_eV": {"+3": -0.45, "+2": 0.47, "+1": 0.99, "0": 1.6, "-1": 2.44}, "formation_energy_with_fermi_level_in_mid_gap_eV": 1.43, "growth_for_these_energies": {"favours_the_defect": "most", "chemical_potentials_from_elements_at_0_K_eV": {"Bi": 0.0, "S": -0.77}, "in_equilibrium_with": ["elemental Bi", "solid Ac₂S₃ (structure by analogy)"]}, "opposite_growth": {"chemical_potentials_from_elements_at_0_K_eV": {"Bi": -0.64, "S": -0.33}, "in_equilibrium_with": ["solid Bi₂S₃ from the Materials Project", "solid AcS₂ (structure by analogy)"], "adds_to_formation_energy_eV": 1.08}, "unpaired_electrons": {"+3": 0, "0": 1, "-1": 0}, "capture_of_a_carrier": {"charge_before": 0, "captures": "electron", "zero_phonon_line_eV": 1.19, "relaxation_energy_eV": 0.34, "mean_phonon_energy_meV": 23, "huang_rhys_factor": 14.9, "classical_barrier_to_nonradiative_capture_eV": 0.54, "emission_peak_if_radiative_eV": 0.85, "emission_width_at_300_K_eV": 0.32}}, "ground_state": {"method": "r²SCAN+rVV10", "program": "our DFT code", "energy_above_hull_meV_per_atom": 0, "magnetic_order": "none"}, "notes_on_the_results": {"notes": ["Charges from +3 to −1 were calculated, in a supercell of 60 atoms whose images lie 11.6 Å apart. There, at one mean-value k-point, away from Γ, VASP relaxed 19 defect structures with PBEsol, and then, with r²SCAN+rVV10, the best at each charge that the defect held. A relaxation stops, often at its first step in the second functional, once it is predicted to gain under 4 meV more in the first or 8 meV in the second, and that gain is counted. One that runs out of steps may have up to 50 meV left. The size correction (after Kumagai and Oba) uses a static permittivity of 22 to 51 by axis. Of three sites it is on the one that is lowest at a charge of −1, by 0.78 and 0.86 eV in PBEsol. Its other charges were started only there, and on another site its levels may differ. Of the six sites that S has, only three were calculated.", "Aligned by the mean electrostatic potential, HSE06's valence-band top lies 0.29 eV below r²SCAN+rVV10's, and its conduction-band bottom 0.11 eV above r²SCAN+rVV10's, whose gap is 1.64 eV with the supercell's settings. These values leave out spin–orbit coupling, which narrows the ground state's gap by 0.62 eV. Unless it is said below, a deep level stays put while those edges move, so its depth changes by that edge's shift.", "The level (+3/0) takes more than one electron at once (negative U), and there the charge +2 lies 0.23 eV higher and +1 lies 0.07 eV higher.", "At a charge of −1, it has 4 Bi at 2.98 to 3.05 Å, where S had 4 Bi at 2.72 to 3.00 Å, and lies 0.3 Å off the site. At a charge of 0, with one unpaired electron and 48% of the atoms' spin on one Bi, it has 4 Bi at 3.01 to 3.17 Å, where S had 4 Bi at 2.72 to 3.00 Å, and lies 0.4 Å off the site. At a charge of +3, it has 3 S at 2.55 to 2.66 Å, where S had 4 Bi at 2.72 to 3.00 Å (of which 4 Bi are now 3.36 to 4.53 Å away), and lies 2.2 Å off the site.", "At a charge of +1 it or the atoms near it can rearrange, but the best such structure that was found misses being stable by 0.07 eV where it comes nearest: it has 1 S at 2.77 Å and 4 Bi at 3.02 to 3.26 Å, where S had 4 Bi at 2.72 to 3.00 Å, and lies 0.7 Å off the site.", "At a charge of 0 the defect can capture an electron from the conduction-band bottom, which frees 1.19 eV. The atoms then move, by 3.6 amu^½ Å in mass-weighted distance, and give 0.34 eV to phonons, so the emission peaks at 0.85 eV. Of that relaxation, 0.14 eV is the correction for the cell's size, mostly for the ions' polarisation beyond it. The motion and its forces are only those within the cell. By the forces that set off that motion, the phonons' mean energy is 23 meV, and so the Huang–Rhys factor is 15. That makes the band 0.21 eV wide at half its height in the cold, and 0.32 eV at 300 K. The two states' parabolas cross 0.54 eV up, which is the classical barrier to capture without light. Any error in HSE06's gap passes into these energies. Stiff modes rule the phonons' mean energy, so the Huang–Rhys factor is a lower bound. In our tests in GaN, this method's emission peaks were 0.15 to 0.9 eV too low.", "With the Fermi level less than 0.15 eV above the valence-band top its energy is below zero, so it would form until it had pushed the Fermi level back.", "At a charge of +3 it has moved so far that it is really an interstitial beside a vacancy. Only the nearest neighbours are listed, so longer bonds may be left out."]}, "run_times": {"this_property": ["Our DFT code, r²SCAN single point, 2 runs (20 atoms): 63 s (18 k-points) and 72 s (84 k-points) on 4 vCPUs (Intel Xeon).", "Our DFT code, r²SCAN single point with band energies, 3 runs (20 atoms, 18 k-points): from 47 s (bands at 35 k-points) to 75 s (bands at 67 k-points) on 4 vCPUs (Intel Xeon), summing to 3.2 min.", "Our DFT code, r²SCAN single point with band energies (20 atoms, 48 k-points, bands at 4 k-points): 26 s on 16 vCPUs (Intel Xeon).", "Our DFT code, HSE06 single point with band energies (20 atoms, 15 k-points, bands at 3 k-points): 1.9 min on 32 vCPUs (Intel Xeon).", "Our DFT code, r²SCAN DFPT Γ-point phonons, permittivity and Born charges with their ground state (20 atoms, 36 k-points, 144-point k-mesh for the field's response in a reduced basis): 36 min on 16 vCPUs (Intel Xeon).", "Our DFT code, r²SCAN DFPT permittivity and Born charges with their ground state (20 atoms, 120 k-points, 384-point k-mesh for the field's response in a reduced basis): 20 min on 16 vCPUs (Intel Xeon).", "pydefect, finite-size charge corrections, 28 runs: 2 to 3 s each on 4 vCPUs (AMD EPYC), summing to 66 s.", "Its runs, timed or not, include those on the perfect crystal, and any on an element, but not those behind its hull of competing phases."]}}